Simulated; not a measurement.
{"formula": "La2ZnCrO6", "space_group": "P-1", "property": "effective masses", "method": {"name": "r²SCAN+U without spin–orbit coupling or phonons, as the bare bands' conductivity masses, averaged over each edge's carriers at 300 K", "program": "The DFT code and BoltzTraP2 26.3.1"}, "notes": ["A carrier's mass is the harmonic mean over directions.", "The distance to the next band is the least at one k-point, among the states within 0.1 eV of the edge.", "The moments are held in their order, which a real crystal may have lost at 300 K. Another order, even of nearly the same energy, can halve or double a heavy mass.", "These masses can depend strongly on the U, and with the same U two codes differed by a quarter in one of our tests. Real carriers in such a crystal may hop as small polarons, which are left out.", "The remaining notes are on the crystal's structure and ground state.", "r²SCAN+U can choose the wrong magnetic order, or give one to a crystal that really has none.", "With a U, an order of the d orbitals can distort a crystal far more than it really does."], "caution": "Some of these results are doubtful; see the notes after them.", "structure": {"cell": {"a": 5.457, "b": 5.508, "c": 5.512, "alpha": 60.28, "beta": 60.83, "gamma": 89.87}, "sites": [["La", "2i", 0.2424, 0.7419, 0.5067], ["Zn", "1a", 0, 0, 0], ["Cr", "1e", 0.5, 0.5, 0], ["O", "2i", 0.2102, 0.3031, 0.0087], ["O", "2i", 0.2218, 0.306, 0.4876], ["O", "2i", 0.3421, 0.817, 0.9246]], "relaxed_in": "r²SCAN+U (U = 1 eV on Cr)", "starting_structure": "a calculated one from the Alexandria database"}, "values": {"electron_mass_mₑ": 5.0, "electron_masses_by_direction_mₑ": {"at 16° from b": 2.4, "at 20° from the normal to the bc plane": 6.9, "at 23° from [101]": 31}, "electron_density_of_states_mass_mₑ": 5.0, "effective_density_of_conduction_states_at_300_K_per_cm3": 2.8e+20, "distance_to_the_next_conduction_band_of_its_spin_eV": 1.42, "hole_mass_mₑ": 5.9, "hole_masses_by_direction_mₑ": {"at 23° from [10−1]": 4.1, "at 21° from b": 5.5, "at 2° from [1−11]": 12}, "hole_density_of_states_mass_mₑ": 12, "effective_density_of_valence_states_at_300_K_per_cm3": 1e+21, "distance_to_the_next_valence_band_of_its_spin_eV": 0.01}, "ground_state": {"method": "r²SCAN+U", "program": "dft", "energy_above_hull_meV_per_atom": 21, "magnetic_order": "antiferromagnetic", "kind_of_order_is_decided_in_this_method": false}, "notes_on_the_results": {"notes": ["HSE06 puts a band edge in another valley, so the masses may differ from these.", "The gap of these bands, 0.93 eV, is well under HSE06's, 2.51, but HSE06 can overstate the gaps of such compounds, so either may be the nearer.", "The magnetic cell is twice as large as the crystal's primitive cell. That folds the bands, so the next band can be the same one, brought from another wavevector.", "The remaining notes are on the crystal's structure and ground state.", "The crystal's relaxation began in space group R-3 with 10 atoms in the primitive cell, and didn't keep that symmetry.", "The magnetic order is undecided, since the lowest states are too close to rank with confidence.", "The gap depends on the order: in r²SCAN+U and on the same k-points, another state, with a net moment of 2.0 μB per formula unit, has a gap that is 0.21 eV narrower.", "In our tests on oxides of tetravalent or pentavalent Cr, so narrow a gap in r²SCAN with a U was typically a quarter of HSE06's. So it may be several times too narrow, though the only one that we could set against measurement was too wide."], "on_the_method": {"known_error": "We have no test on magnets or on bands as narrow as its electrons' and holes', whose masses depend strongly on the functional and the U, and whose real carriers often hop as small polarons."}}, "run_times": {"this_property": ["r²SCAN+U single point with band energies, 5 runs (20 atoms, 196 k-points, spin-polarised): from 41 s (bands at 132 k-points) to 75 s (bands at 320 k-points) on 16 vCPUs (AMD EPYC), summing to 4.9 min.", "BoltzTraP2, band interpolation and Boltzmann transport (20 atoms, 10 bands, 615 irreducible k-points): 14 s on 4 vCPUs (AMD EPYC).", "Together these used 79 vCPU-minutes."]}}